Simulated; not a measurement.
{"formula": "ScMgAgIn", "space_group": "F-43m", "property": "Bader charges", "method": {"name": "r²SCAN, with Bader's analysis of the density", "program": "our DFT code", "known_error": "In our tests on over 100 crystals, our DFT code's and VASP's mean charges of an element differed by 0.01 e in the median, and by about 0.3 e at most, in perchlorates, where our DFT code's match a calculation with all the electrons."}, "notes": ["A Bader charge is not an oxidation state: in a salt it's usually smaller, and in an alloy it also counts how the atoms share the space.", "Our own script averages the atoms' charges, and gives any maximum of the density on a bond between two like atoms of a non-metal or metalloid to those atoms.", "Electrons between the atoms, as in an electride, count as an atom's unless the density has a maximum there."], "values": {"mean_charges_e": {"Sc": 1.44, "Mg": 1.54, "Ag": -1.42, "In": -1.56}, "mean_basin_volumes_Å3": {"Sc": 12.6, "Mg": 6.5, "Ag": 28.9, "In": 33.3}}, "structure": {"cell": {"a": 6.879}, "sites": [["Sc", "4a", 0, 0, 0], ["Mg", "4b", 0.5, 0.5, 0.5], ["Ag", "4c", 0.25, 0.25, 0.25], ["In", "4d", 0.75, 0.75, 0.75]], "relaxed_in": "r²SCAN", "starting_structure": "a calculated one from the Open Quantum Materials Database"}, "ground_state": {"method": "r²SCAN", "program": "our DFT code", "energy_above_hull_meV_per_atom": 35, "magnetic_order": "none"}, "run_times": {"this_property": ["Our DFT code, r²SCAN single point with Bader charges (4 atoms, 14×14×14 k-mesh): 15 s on 4 vCPUs (AMD EPYC)."]}}